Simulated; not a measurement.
{"formula": "CuMg2AlSe4", "space_group": "I-42m", "property": "infrared spectrum", "method": {"name": "r²SCAN, from the harmonic vibrations at Γ and the Born charges", "program": "dft", "known_error": "In our tests of r²SCAN on 200 measured infrared and Raman lines of 41 crystals, half of the frequencies were within 1.6% and nine in ten within 7%, soft ones worst, but no intensity was compared with a measurement."}, "notes": ["By symmetry, the optical modes are 2A1 + 2B1, seen in Raman spectra alone; 4B2 + 6E, seen in both Raman and infrared spectra; and A2, seen in neither.", "Only a few kinds of bond are examined in naming a mode's motion, so it may also stretch others.", "The lines are at their harmonic, transverse frequencies. Stability away from Γ wasn't calculated. Intensities are areas, averaged over directions and for a mole of the formula as it's written. A relative one has the largest as 100, and is null where symmetry forbids the line. Brackets give the direction of the field that is absorbed. Only the main shares of the kinetic energy are given.", "The remaining notes are on the crystal's structure and ground state.", "r²SCAN puts Cu's and Ag's filled d levels too high, so such a compound's gap is typically 0.6 to 1.1 eV too narrow, and can close."], "caution": "Some of these results are doubtful; see the notes after them.", "values": {"infrared_active_lines": 10, "strongest_line_cm-1": 348, "its_intensity_km_per_mol": 726, "total_intensity_km_per_mol": 2125, "highest_polar_longitudinal_frequency_cm-1": 379, "lines": [{"frequency_cm-1": 68, "symmetry": "E (⊥ c)", "relative_intensity": 0, "raman_active": true, "kinetic_energy": "Se 50%, Cu 38%"}, {"frequency_cm-1": 82, "symmetry": "B2 (∥ c)", "relative_intensity": 0, "raman_active": true, "kinetic_energy": "Cu 62%, Se 28%"}, {"frequency_cm-1": 103, "symmetry": "B1", "relative_intensity": null, "raman_active": true, "kinetic_energy": "Se 71%, Mg 29%"}, {"frequency_cm-1": 118, "symmetry": "E (⊥ c)", "relative_intensity": 1, "raman_active": true, "kinetic_energy": "Se 74%"}, {"frequency_cm-1": 154, "symmetry": "E (⊥ c)", "relative_intensity": 9, "raman_active": true, "kinetic_energy": "Se 51%, Cu 45%", "motion": "stretches Cu–Se"}, {"frequency_cm-1": 165, "symmetry": "A2", "relative_intensity": null, "raman_active": false, "kinetic_energy": "Se 100%"}, {"frequency_cm-1": 166, "symmetry": "B2 (∥ c)", "relative_intensity": 3, "raman_active": true, "kinetic_energy": "Se 73%, Cu 24%", "motion": "stretches Cu–Se"}, {"frequency_cm-1": 167, "symmetry": "A1", "relative_intensity": null, "raman_active": true, "kinetic_energy": "Se 100%"}, {"frequency_cm-1": 200, "symmetry": "A1", "relative_intensity": null, "raman_active": true, "kinetic_energy": "Se 100%"}, {"frequency_cm-1": 278, "symmetry": "E (⊥ c)", "relative_intensity": 71, "raman_active": true, "kinetic_energy": "Mg 73%, Se 26%"}, {"frequency_cm-1": 287, "symmetry": "E (⊥ c)", "relative_intensity": 11, "raman_active": true, "kinetic_energy": "Mg 85%"}, {"frequency_cm-1": 289, "symmetry": "B1", "relative_intensity": null, "raman_active": true, "kinetic_energy": "Mg 71%, Se 29%"}, {"frequency_cm-1": 299, "symmetry": "B2 (∥ c)", "relative_intensity": 94, "raman_active": true, "kinetic_energy": "Mg 72%, Se 20%"}, {"frequency_cm-1": 348, "symmetry": "E (⊥ c)", "relative_intensity": 100, "raman_active": true, "kinetic_energy": "Al 82%", "motion": "stretches Al–Se"}, {"frequency_cm-1": 349, "symmetry": "B2 (∥ c)", "relative_intensity": 4, "raman_active": true, "kinetic_energy": "Al 74%, Mg 16%", "motion": "stretches Al–Se"}]}, "structure": {"cell": {"a": 5.767, "c": 11.493}, "sites": [["Cu", "2a", 0, 0, 0], ["Mg", "4d", 0, 0.5, 0.25], ["Al", "2b", 0, 0, 0.5], ["Se", "8i", 0.2457, 0.2457, 0.3844]], "relaxed_in": "r²SCAN", "starting_structure": "a calculated one from the Alexandria database"}, "ground_state": {"method": "r²SCAN", "program": "dft", "energy_above_hull_meV_per_atom": 18, "magnetic_order": "none"}, "notes_on_the_results": {"notes": ["The second strongest line, at 299 cm⁻¹, is 94% as strong as the strongest, so a small error could make them change places.", "The Born charges, as means over directions and each element's atoms, are 0.90 for Cu, 1.95 for Mg, 2.45 for Al and −1.81 for Se. A line's dipole needn't follow from the mean Born charges, since their principal values run from −2.29 to −1.47 for Se."]}, "run_times": {"this_property": ["r²SCAN DFPT Γ-point phonons, permittivity and Born charges with their ground state (8 atoms, 75 k-points, further k-points of its own for the field's response): 34 s on 16 vCPUs (AMD EPYC)."]}}